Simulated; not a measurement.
{"property": "adsorption energy", "adsorbate": "benzotriazole", "adsorbate_name": "benzotriazole", "adsorbate_formula": "C6H5N3", "surface": "bare Ru(0001)", "series": ["Adsorption of aromatic rings on bare Ru(0001), changing the ring", "Adsorption of benzotriazole on the close-packed faces of bare metals, changing the metal", "Adsorption of benzotriazole on the metals, nitrides and oxides that meet in selective deposition, changing the surface", "Adsorption of benzotriazole on Ru(0001), changing how the surface is ended"], "definition": "The energy of the slab with one adsorbate, less those of the relaxed clean slab and the free adsorbate, so that a negative one means binding. It has no zero-point, thermal or spin–orbit term.", "method": "Plane-wave PAW DFT, with a dipole correction and Gaussian smearing of 0.2 eV, extrapolated to none. r²SCAN+rVV10 relaxed the slabs at a cutoff of 570 eV with a shifted 2×2 mesh, and their energies are single points with a shifted 3×3 mesh. rev-vdW-DF2 and vdW-DF2 each relaxed the lowest structure and its references again, with no search of its own (so a looser form may be lower in it) and with the slab scaled to its own lattice, at 510 eV (570 for vdW-DF2). The free adsorbate is in a box, at Γ with 0.01 eV of smearing, relaxed from a conformer that the learned potential OrbMol chose. The DFT code's cutoffs are the middle of a smooth edge, and its single points have its search for lower electronic states. The slab's runs have no spin.", "slab": "The slab was cut from the bulk crystal, with 4 atomic layers. The lowest 2 are held at the bulk's places. Its cell has 64 Ru, and one adsorbate on one side, which is 0.99 per nm².", "search": "The learned potential PET-MAD with D3 and another learned potential proposed poses from 240 starts and 64 further moves. DFT took a few steps in 10 trials, and went on to relax 3. The search was for the whole molecule, and didn't look for its reactions, whose products may lie much lower. Starts were put in contact, so a barrier may lie between the gas and a structure here.", "known_errors": "Against 16 measured energies of NH₃ and small organic molecules on Cu, Ag, Au and Pt, r²SCAN+rVV10 failed our check. It missed them by 0.22 eV on average (31% of their mean), always binding too strongly, and changes between like cases by 0.22 eV (42%). The other methods' errors in the energies were 11% in rev-vdW-DF2, 34% in vdW-DF2 and 55% in RPBE (4 cases). Against the RPA on its own structures, on Cu, Ru, Mo and TiN, r²SCAN+rVV10 bound molecules more strongly by 0.42 eV on average (44%, in 38 cases), and atoms and radicals by 0.45 eV (12%, in 17). rev-vdW-DF2 did so by 21% and 13%. In 70 random cases, two searches that were at least as thorough as this one differed by over 0.05 eV in five (by up to 1.2 eV, or about 50%), and in a sixth only one of them found a minimum with the molecule whole. So a lower structure is missed in a few per cent or more. In 25 cases, 1.3 to 2 times the area moved the energy by 0.02 eV on average (1%), and 0.19 at most. On ten metallic faces two more held layers moved CO's and O's energies by 0.06 eV on average (2%), and by 0.13 at most.", "adsorption_energy_eV": {"r²SCAN+rVV10": -3.13, "rev-vdW-DF2": -2.79, "vdW-DF2": -0.61}, "agreement": "The 3 functionals agree on the sign. They span 2.52 eV, or 81% of r²SCAN+rVV10's value.", "log10_of_the_desorption_rate_per_s": {"about": "Only an estimate, which takes the binding energy for the barrier. Its prefactor of 1e16 per second is assumed, and could be off by two or three powers of ten. Each 0.1 eV of error in the energy is about another, and r²SCAN+rVV10 mostly binds too strongly, so the true rate is probably higher, and may lie outside the range. A reaction may come first.", "150 °C": {"r²SCAN+rVV10": -21, "range_over_the_functionals": [-21, 9]}, "300 °C": {"r²SCAN+rVV10": -12, "range_over_the_functionals": [-12, 11]}}, "in_r²SCAN+rVV10": {"geometry": {"about": "A bond here is a distance within 0.4 Å of the sum of two covalent radii, or 0.3 Å with H.", "binding": "2 of its N are each bonded to 1 Ru of the surface; 6 of its C are each bonded to 1 Ru of the surface; 1 of its N is bonded to 2 Ru of the surface.", "bonds_to_the_surface": {"adsorbate N (which had bonds to 2 N) to surface Ru": {"ang": [2.11], "bond_index_ICOBI": [0.43]}, "adsorbate C (which had bonds to 2 C and 1 N) to surface Ru": {"ang": [2.19, 2.35], "bond_index_ICOBI": [0.25, 0.21]}, "adsorbate C (which had bonds to 2 C and 1 H) to surface Ru": {"ang": [2.2, 2.23, 2.25, 2.32], "bond_index_ICOBI": [0.46, 0.47, 0.34, 0.29]}, "adsorbate N (which had bonds to 1 C and 1 N) to surface Ru": {"ang": [2.26, 2.55], "bond_index_ICOBI": [0.29, 0.08]}, "adsorbate N (which had bonds to 1 C, 1 H and 1 N) to surface Ru": {"ang": [2.27], "bond_index_ICOBI": [0.28]}}, "height_of_its_lowest_N_over_the_outermost_Ru_ang": 1.88, "its_most_changed_bonds_free_and_adsorbed_ang": {"N–N": [[1.359, 1.498], [1.288, 1.367]], "C–C": [[1.38, 1.47], [1.382, 1.472], [1.396, 1.461], [1.394, 1.442]], "C–N": [[1.358, 1.422], [1.376, 1.383]]}, "largest_move_in_the_slab_but_for_H_ang": {"Ru": 0.12}, "shortest_distance_to_its_periodic_images_ang": 5.47}, "parts_of_the_energy_eV": {"straining_the_slab": 0.35, "straining_the_adsorbate": 2.18, "between_its_periodic_images_without_the_slab": -0.01, "joining_the_two_in_those_shapes": -5.65}, "rVV10's_term_within_the_whole_eV": -1.0, "bader_charges_e": {"net_on_the_adsorbate's_atoms": -0.94, "at_its_closest_bonds_before_and_after": {"adsorbate N (which had bonds to 2 N)": [-0.05, -0.24], "adsorbate N (which had bonds to 1 C, 1 H and 1 N)": [-0.84, -0.81], "adsorbate C (which had bonds to 2 C and 1 H)": [0.02, -0.08], "adsorbate C (which had bonds to 2 C and 1 N)": [0.41, 0.32]}}, "dipole_of_the_free_adsorbate_debye": 4.06, "work_function_clean_and_covered_eV": [5.15, 3.94], "d_band_centre_of_the_clean_site_from_the_fermi_level_eV": {"Ru": -1.59}, "other_relaxed_structures": [{"binding": "4 of its C are each bonded to 1 Ru of the surface; 2 of its N are each bonded to 1 Ru of the surface; 1 of its C is bonded to 2 Ru of the surface; 1 of its N is bonded to 2 Ru of the surface.", "closest_bonds": ["adsorbate C (which had bonds to 2 C and 1 N) to surface Ru, 2.13 Å", "adsorbate C (which had bonds to 2 C and 1 H) to surface Ru, 2.17 Å"], "energy_from_the_same_zero_eV": -3.09}], "structure": {"about": "In Å, from the slab's nearest atom, with z along the outward normal.", "cell_ang": [[10.788, 0.0, 0.0], [-5.394, 9.343, 0.0], [0.0, 0.0, 27.0]], "adsorbate": ["C 2.11 4.80 2.21", "C 3.35 4.09 2.20", "C 3.46 2.62 2.16", "C 2.17 1.99 2.07", "N 1.87 0.60 2.08", "N 0.37 0.51 2.02", "N -0.10 1.78 1.89", "C 0.94 2.69 2.03", "C 0.80 4.14 2.09", "H 2.12 5.82 2.57", "H 4.23 4.63 2.53", "H 4.25 2.16 2.75", "H 2.20 0.05 2.87", "H 0.00 4.52 2.72"], "nearest_atoms_of_the_slab": ["Ru 0.00 0.00 0.00", "Ru 1.37 2.42 -0.10", "Ru 4.06 2.38 0.05", "Ru 0.05 4.74 0.08", "Ru 2.76 4.76 0.05", "Ru -1.38 2.33 0.10", "Ru 2.68 0.02 0.05", "Ru 5.45 4.73 -0.01", "Ru 1.35 7.08 0.00", "Ru 4.08 7.07 -0.02", "Ru 1.37 -2.34 -0.01", "Ru 5.43 0.03 0.01", "Ru -2.73 0.02 0.00", "Ru 6.77 2.37 0.00", "Ru -2.68 4.71 0.01"]}}, "as_the_other_functionals_relaxed_it": {"rev-vdW-DF2": {"lattice_longer_by_percent": 0.5, "binding": "3 of its N are each bonded to 1 Ru of the surface; 6 of its C are each bonded to 1 Ru of the surface.", "bond_from_its_N_to_Ru_ang": 2.11}, "vdW-DF2": {"lattice_longer_by_percent": 3.6, "binding": "3 of its N are each bonded to 1 Ru of the surface; 6 of its C are each bonded to 1 Ru of the surface.", "bond_from_its_N_to_Ru_ang": 2.2}}, "orbital_levels_from_the_vacuum_eV": {"about": "An empty level within 1.2 eV of the vacuum is left out.", "r²SCAN+rVV10": {"free_adsorbate": {"highest_filled": -6.32, "lowest_empty": -2.14}}}, "runs_below": "They are those on the slab with its adsorbate, and any that ran out of memory. The references' had like inputs, and are left out with their warnings. The first steps were stopped after six on purpose, which the DFT code can call a failure.", "run_times": ["relaxations with a learned potential, and not DFT (78 atoms): 11 s on one shared H100.", "search for poses with the learned potential PET-MAD-S 1.6.0 and D3 (78 atoms): 899 s on 16 vCPUs (AMD EPYC).", "r²SCAN+rVV10 first steps from several poses in the DFT code, 3 runs (78 atoms): 407 to 1,054 s each on 8 vCPUs (AMD EPYC).", "r²SCAN+rVV10 relaxation, 2 runs (78 atoms): 272 to 281 s each on 8 vCPUs (AMD EPYC).", "r²SCAN+rVV10 single point, 2 runs (78 atoms): 381 to 712 s each on 8 vCPUs (AMD EPYC).", "rev-vdW-DF2 relaxation (78 atoms): 230 s on 8 vCPUs (AMD EPYC).", "rev-vdW-DF2 single point (78 atoms): 126 s on 8 vCPUs (AMD EPYC).", "vdW-DF2 relaxation (78 atoms): 427 s on 8 vCPUs (AMD EPYC).", "vdW-DF2 single point (78 atoms): 119 s on 8 vCPUs (AMD EPYC)."]}